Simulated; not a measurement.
{"formula": "TaOF3", "space_group": "P4_2/mnm", "property": "electric field gradients and quadrupole couplings", "method": {"name": "r²SCAN+rVV10", "program": "dft", "known_error": "In our tests on 74 crystals, 83 quadrupole couplings of various elements lay typically 10% from the measured ones, and within 25% four times in five, though small ones can be far off."}, "notes": ["The gradients are for atoms at rest. Vzz is the tensor's principal value of largest size. A coupling is the size of eQVzz/h, for the isotope's tabulated quadrupole moment Q (Stone, IAEA, INDC(NDS)-0833, 2021). A site's number counts its element's sites in the structure's order.", "Spin–orbit coupling is left out, which can move the gradients at and beside Ta. In our tests it moved some heavy elements' by next to nothing, and Bi's in Bi₂Se₃ by over half.", "The remaining notes are on the crystal's structure and ground state.", "In a wide-gap oxide of Ti, V, Nb, Ta, Mo or W, the gap in r²SCAN+rVV10 is typically 0 to 15% below the measured edge of absorption, by our tests."], "caution": "The crystal's structure or ground state is in some doubt; see the notes after the results.", "values": {"sites": {"Ta": {"Vzz_1e21_V_per_m2": -45.6, "asymmetry": 0.08, "isotope": "181Ta", "quadrupole_coupling_size_MHz": 3493, "highest_NQR_line_MHz": 748}, "O": {"Vzz_1e21_V_per_m2": 1.61, "asymmetry": 0.34, "Vzz_axis": "along c (towards a neighbouring Ta)", "isotope": "17O", "quadrupole_coupling_size_MHz": 0.999, "highest_NQR_line_MHz": 0.293}, "F1": {"Vzz_1e21_V_per_m2": -7.73, "asymmetry": 0.77}, "F2": {"Vzz_1e21_V_per_m2": 4.4, "asymmetry": 0.7}}}, "structure": {"cell": {"a": 8.335, "c": 3.795}, "sites": [["Ta", "4f", 0.1456, 0.1456, 0], ["O", "4g", 0.374, 0.626, 0], ["F", "4g", 0.1035, 0.8965, 0], ["F", "8i", 0.1242, 0.3653, 0]], "relaxed_in": "r²SCAN+rVV10", "starting_structure": "a calculated one from the Open Quantum Materials Database"}, "ground_state": {"method": "r²SCAN+rVV10", "program": "dft", "energy_above_hull_meV_per_atom": 72, "magnetic_order": "none"}, "notes_on_the_results": {"notes": ["By Löwdin's projections, O's p orbital along the axis of Vzz holds 1.61 electrons, and the two across it 1.66 each on average. These counts move charge from anions to cations, so they compare only between sites with like neighbours, and to about 0.03 electron. In our tests an imbalance of under 0.2 electron followed the gradient poorly.", "The remaining notes are on the crystal's structure and ground state.", "The crystal lies 72 meV per atom above another structure of this formula, one from OQMD in space group Cmcm."]}, "run_times": {"this_property": ["r²SCAN+rVV10 single point with electric field gradients (20 atoms, 160 k-points): 19 s on 4 vCPUs (AMD EPYC).", "r²SCAN+rVV10 single point (20 atoms, 160 k-points): 18 s on 4 vCPUs (AMD EPYC).", "Together these used 2.5 vCPU-minutes."]}}